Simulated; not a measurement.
{"formula": "Pd2AuSn2", "space_group": "P-3m1", "property": "Mössbauer parameters", "of": {"nucleus": "119Sn"}, "method": {"name": "r²SCAN", "program": "dft", "known_error": "In our tests its isomer shifts missed 27 measured ones by 0.12 mm/s on average, and its splittings were typically a quarter off, and too large for tin(II)."}, "notes": ["The parameters are for atoms at rest. Velocities are for the γ ray of 23.87 keV. The splitting has the sign of eQVzz, for the excited level's tabulated quadrupole moment Q of −132 mb (Stone, IAEA, INDC(NDS)-0833, 2021).", "The isomer shift is against CaSnO₃ or SnO₂, from the density at the nucleus by a straight line that is fitted to the measured shifts of 27 sites. How well it ranks similar crystals hasn't been tested.", "Spin–orbit coupling is left out, which can move the gradients at and beside Au and Sn. In our tests it moved some heavy elements' by next to nothing, and Bi's in Bi₂Se₃ by over half."], "structure": {"cell": {"a": 4.56, "c": 5.489}, "sites": [["Pd", "2d", "1/3", "2/3", 0.1808], ["Au", "1a", 0, 0, 0], ["Sn", "2d", "1/3", "2/3", 0.6763]], "relaxed_in": "r²SCAN", "starting_structure": "a calculated one from the Alexandria database"}, "values": {"sites": {"Sn": {"isomer_shift_mm_per_s": 1.99, "quadrupole_splitting_mm_per_s": 0.79, "Vzz_1e21_V_per_m2": -9.59, "asymmetry": 0, "Vzz_axis": "along c (towards a neighbouring Pd)"}}}, "ground_state": {"method": "r²SCAN", "program": "dft", "energy_above_hull_meV_per_atom": 35, "magnetic_order": "none"}, "notes_on_the_results": {"notes": ["By Löwdin's projections, Sn's valence shell holds 1.48 s and 2.62 p electrons, of which the p orbital along the axis of Vzz holds 0.94 electrons, and the two across it 0.84 each on average. These counts move charge from anions to cations, so they compare only between sites with like neighbours, and to about 0.03 electron. In our tests an imbalance of under 0.2 electron followed the gradient poorly. In a few test crystals an s electron was worth about +3.6 mm/s of shift, and a p electron −0.4.", "The remaining notes are on the crystal's structure and ground state.", "The crystal's relaxation began in space group P-1 with 10 atoms in the primitive cell, and ended within 0.03 Å of the higher symmetry of space group P-3m1."]}, "run_times": {"this_property": ["r²SCAN single point with electric field gradients (5 atoms, 3,888 k-points): 7 s on 16 vCPUs (AMD EPYC).", "r²SCAN single point with electric field gradients (5 atoms, 2,304 k-points): 22 s on 4 vCPUs (Intel Xeon).", "r²SCAN single point (5 atoms, 972 k-points): 27 s on 4 vCPUs (Intel Xeon).", "Together these used 5.1 vCPU-minutes."]}}